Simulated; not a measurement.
{"material": "amorphous Ti₉₂Pb₈ oxide", "nominal_atomic_percent": {"O": 65.75, "Pb": 2.74, "Ti": 31.51}, "how_its_cells_were_made": "The learned potential PET-MAD-S 1.6 cooled 6 melts of about 100 atoms (starting temperature 2800 to 3200 K) at 61 to 71 K/ps, with its pressure corrected to DFT's, to 45% of their starting temperature, and then to 300 K in a few ps. VASP, in r²SCAN+rVV10 without spin, then relaxed each glass's atoms and volume at 0 K. Springs kept the hot anions from pairing. So fast a quench leaves more disorder than a real glass has, and the composition may really crystallise or unmix.", "cell": "Number 1 of 5. One cell's values scatter about the glass's.", "atoms_in_the_cell": {"O": 65, "Pb": 3, "Ti": 31}, "structure": {"method": "A learned potential's quench, last relaxed in r²SCAN+rVV10 by our DFT code.", "cubic_cell_side_angstrom": 10.479, "positions_angstrom": {"O": [[5.35, 7.14, 9.37], [6.29, 8.19, 4.37], [7.21, 2.12, 2.74], [7.83, 8.04, 7.94], [2.98, 6.74, 5.98], [2.24, 1.28, 8.87], [3.88, 10.02, 10.06], [4.63, 4.95, 7.58], [8.75, 10.47, 1.41], [6.88, 8.49, 1.04], [0.42, 6.39, 6.63], [5.17, 1.35, 4.6], [5.85, 10.16, 2.78], [6.46, 4.66, 3.99], [4.34, 4.78, 5.12], [10.15, 8.6, 3.31], [3.31, 0.92, 1.93], [10.04, 3.11, 6.66], [8.26, 10.15, 3.86], [0.8, 3.32, 3.08], [9.77, 8.04, 1.02], [3.62, 8.53, 7.55], [2.2, 8.98, 2.89], [6.85, 3.53, 6.89], [1.49, 1.36, 6.31], [2.47, 2.0, 4.16], [7.88, 5.8, 5.56], [1.78, 3.1, 0.86], [9.34, 9.81, 9.41], [0.08, 4.58, 10.19], [4.22, 0.53, 7.23], [1.79, 8.0, 0.57], [6.52, 9.7, 9.37], [8.64, 4.53, 1.99], [7.82, 7.1, 2.86], [9.06, 8.08, 5.49], [1.53, 6.91, 3.88], [8.18, 3.69, 9.54], [1.91, 3.92, 8.08], [7.83, 6.27, 10.22], [9.45, 10.36, 6.65], [9.23, 2.58, 4.33], [7.53, 1.35, 8.07], [5.79, 1.26, 0.7], [4.59, 3.2, 2.44], [9.86, 5.33, 4.23], [0.63, 5.72, 1.92], [4.19, 7.02, 3.61], [5.57, 5.99, 1.89], [5.84, 6.75, 6.55], [0.96, 10.39, 0.49], [4.41, 8.69, 1.49], [9.67, 2.16, 1.38], [3.99, 9.57, 4.94], [1.42, 4.3, 5.42], [6.82, 9.68, 6.31], [3.68, 2.9, 6.51], [1.42, 9.12, 8.45], [10.04, 1.92, 8.98], [0.16, 0.61, 4.02], [2.86, 4.72, 2.83], [8.91, 5.03, 7.68], [1.35, 8.82, 5.69], [10.45, 7.03, 9.05], [2.64, 6.3, 8.24]], "Pb": [[2.33, 5.21, 10.31], [5.19, 2.4, 8.28], [6.75, 4.12, 0.76]], "Ti": [[1.11, 2.27, 7.92], [0.84, 7.62, 2.19], [7.39, 7.8, 5.99], [2.68, 2.71, 2.38], [3.11, 10.17, 8.44], [8.11, 5.48, 3.56], [10.16, 9.52, 5.11], [6.11, 4.92, 5.97], [4.62, 5.06, 3.32], [9.26, 5.58, 9.36], [5.63, 9.97, 0.48], [4.45, 6.94, 7.8], [1.27, 5.14, 3.73], [6.98, 7.83, 9.61], [8.58, 8.87, 2.33], [2.93, 8.07, 4.55], [2.77, 9.74, 1.33], [3.5, 1.39, 5.59], [0.52, 2.24, 4.84], [8.5, 2.97, 7.95], [9.93, 5.04, 6.1], [8.84, 1.28, 3.09], [8.09, 10.1, 7.81], [9.94, 0.79, 0.07], [5.79, 9.98, 4.72], [2.96, 4.76, 6.72], [5.55, 1.54, 2.6], [5.68, 7.7, 2.53], [1.66, 7.63, 7.25], [10.37, 3.86, 1.43], [0.28, 8.58, 9.92]]}}, "density": {"method": "The volume that VASP's r²SCAN+rVV10 gave after the learned potential's quench.", "known_error": "It was 4% from the measured density (root mean square) in 45 oxide glasses and dense films.", "g_per_cm3": 4.54}, "thermal_conductivity": {"method": "Calculated by the harmonic theory of Allen and Feldman, in r²SCAN+rVV10 without spin, by our plane-wave PAW DFT code. That relaxed the cell's atoms again at its volume, to 0.003 eV/Å, and found its force constants by perturbation theory, at 500 eV and Γ. They were interpolated to 4×4×4 wavevectors, with the long-ranged forces of the Born charges. A mode's diffusivity sums its couplings to the others by the heat flux, and we gave that sum's delta function a Gaussian's standard deviation of 1.2 meV, which is four spacings of the lower half of the modes. The modes have Bose–Einstein statistics, and the structure is frozen at every temperature. Anharmonicity, the long free paths of sound waves, any electrons' heat and a film's interfaces are left out.", "known_error": "It usually reads low, and it failed its check on films. For about 55 bulk oxide glasses at room temperature, it gave a median 0.8 of the measured value, and 0.65 to 1.1 for eight in ten. About a quarter of those were measured as diffusivities, which we multiplied by our own heat capacities. For 19 oxide and nitride films the median was 0.8 too, but that range was 0.5 to 1.6, and it predicted the changes between one laboratory's films no better than assuming none. In–Zn and In–Ga–Zn oxides read 0.45 to 0.75, and no oxide of Hf or Zr could be checked. Other temperatures are nearly unchecked, and the cold values can be much lower still, as Si₃N₄'s was at 100 K.", "cautions": ["Some of these results are doubtful; see the notes after them."], "at_300_k_w_per_m_k": 1.12, "along_x_y_and_z_at_300_k_w_per_m_k": [1.13, 1.19, 1.05], "by_temperature_w_per_m_k": {"100 K": 0.483, "150 K": 0.726, "200 K": 0.905, "250 K": 1.03, "300 K": 1.12, "400 K": 1.24, "500 K": 1.3, "600 K": 1.34}, "notes_on_the_results": {"cautions": ["In this cell, some interpolated modes away from Γ are imaginary, and are left out."]}}, "dielectric_response": {"method": "Perturbation theory in r²SCAN+rVV10 by our DFT code, on a shifted 2×2×2 mesh, with the ions' part from the harmonic modes at Γ. One soft mode can dominate that part in a cell.", "known_error": "These weren't themselves checked against measurements. In 356 oxide cells both constants were a median 2% above those of a method in VASP, whose static constant erred by about 25% against measured oxides. That one was 1.6 to 1.8 times too high for five of nine films with much La or Zr, and only 0.4 to 0.6 of the four highest measured constants, those of Nb₂O₅, SrTa₂O₆, LaLuO₃ and a bismuth borate.", "electronic_dielectric_constant": 5.73, "static_dielectric_constant": 36.1, "mean_born_charges_e": {"O": -2.71, "Pb": 3.52, "Ti": 5.34}}, "notes_on_the_results": {"remarks": ["One melt gave no relaxation. The relaxation stalled."]}, "run_times": ["r²SCAN+rVV10 relaxation, perturbation theory with a field and Allen–Feldman sums in our DFT code (99 atoms): 554 s on 16 vCPUs (AMD EPYC)."]}